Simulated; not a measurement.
{"formula": "AgBS2", "space_group": "P2_1", "property": "piezoelectric response", "method": {"name": "r²SCAN, from the Berry phases and stresses of strained cells, the Born charges and the vibrations at Γ, at 0 K", "program": "dft", "known_error": "In our tests of r²SCAN on three crystals like wurtzite, d₃₃ was 2 to 20% from the measured one, and a soft crystal's coefficients, or those whose electrons' and atoms' parts largely cancel, can be much further off."}, "notes": ["The coefficients are the independent ones of one domain, in Voigt's notation, with x along a and y in the plane of a and b. e is for a held strain, and d for a free crystal. Both change sign in the inverted crystal.", "The remaining notes are on the crystal's structure and ground state.", "r²SCAN puts Cu's and Ag's filled d levels too high, so such a compound's gap is typically 0.6 to 1.1 eV too narrow, and can close."], "values": {"largest_longitudinal_e_C_per_m2": 0.35, "largest_longitudinal_d_pC_per_N": 10.5, "largest_shear_d_pC_per_N": 20.6, "size_of_hydrostatic_d_pC_per_N": 5.7, "largest_longitudinal_g_mV_m_per_N": 149, "largest_thickness_coupling_k2_percent": 3.6, "largest_shear_thickness_coupling_k2_percent": 6.8, "largest_clamped_film_e31f_C_per_m2": 0.29, "largest_harvesting_figure_GPa": 1.1, "e_C_per_m2": {"e14": -0.09, "e16": -0.25, "e21": -0.33, "e22": -0.11, "e23": -0.26, "e25": 0.04, "e34": 0.18, "e36": -0.04}, "d_pC_per_N": {"d14": -5.3, "d16": -17.1, "d21": -13.0, "d22": 8.3, "d23": -0.9, "d25": -2.9, "d34": 7.9, "d36": -2.0}, "elastic_constants_GPa": {"C11": 40.8, "C12": 26.9, "C13": 29.7, "C22": 33.7, "C23": 28.5, "C33": 111, "C44": 22.2, "C55": 10.5, "C66": 15.3, "C15": -2.7, "C25": 3.7, "C35": 0.4, "C46": -1.7}}, "structure": {"cell": {"a": 4.269, "b": 4.854, "c": 7.511, "beta": 100.23}, "sites": [["Ag", "2a", 0.1778, 0, 0.1153], ["B", "2a", 0.102, 0.1016, 0.6133], ["S", "2a", 0.1599, 0.2962, 0.407], ["S", "2a", 0.2931, 0.2141, 0.8305]], "relaxed_in": "r²SCAN", "starting_structure": "a calculated one from the Alexandria database"}, "ground_state": {"method": "r²SCAN", "program": "dft", "energy_above_hull_meV_per_atom": 72, "magnetic_order": "none"}, "notes_on_the_results": {"notes": ["The longitudinal e is largest in size along (x, y, z) = (0.78, 0.62, 0.08), at −0.35 C/m². Of that, +0.38 comes from the electrons with the atoms held, and −0.73 from the atoms' shifts.", "A plate's most nearly longitudinal thickness vibration has a coupling k² of up to 3.6%, with the plate's normal along (x, y, z) = (0.81, 0.59, 0.07). Along it, the static permittivity with the cell held is 7.6, and the stiffness against stretching is 47 GPa. A shear thickness vibration's k² is up to 6.8%, with the normal along (x, y, z) = (0.99, 0.00, 0.13). Its motion is along (x, y, z) = (0.00, 1.00, 0.00), with an e of 0.26 C/m² in size and a stiffness at zero field of 15.0 GPa. The static permittivity along that normal is 7.1.", "In a film that its substrate holds in the plane, the transverse coefficient e₃₁,f, which is the charge on its faces for a stretch in the plane, is up to 0.29 C/m² in size, with the film's normal along (x, y, z) = (0.00, 0.85, 0.52). With that normal, e₃₁,f is −0.29 C/m² for a stretch along (x, y, z) = (0.76, 0.33, −0.55), against −0.21 for one across that. Of the −0.29, +0.14 comes from the electrons with the atoms held, and −0.43 from the atoms' shifts. The harvesting figure e₃₁,f²/ε is up to 1.1 GPa, with the normal along (x, y, z) = (−0.03, 0.86, 0.50), where the film's relative permittivity is 8.8.", "In size, the largest longitudinal d is 10.5 pC/N, along (x, y, z) = (0.85, 0.51, 0.11). The largest voltage coefficient g of a plate with electrodes on its faces, which is d over the free crystal's permittivity, both along its normal, is 149 mV m/N, along (x, y, z) = (0.86, 0.50, 0.08). The largest shear coefficient of any cut is 20.6 pC/N in size, with the field along (x, y, z) = (0.51, 0.86, 0.00), and the shear in a plane that contains the field. The hydrostatic coefficient, which is the polarisation that an equal pressure on all sides gives, is 5.7 pC/N in size. For a field along the polar axis, in whichever sense gives the larger result, the least of the three principal strain coefficients is −8.3 pC/N.", "The remaining notes are on the crystal's structure and ground state.", "The crystal lies 72 meV per atom above another structure of this formula, one built by analogy with a form of NaBS₂, in space group R3c."]}, "run_times": {"this_property": ["r²SCAN DFPT Γ-point phonons, permittivity and Born charges with their ground state (8 atoms, 108 k-points, further k-points of its own for the field's response): 49 s on 16 vCPUs (Intel Xeon).", "r²SCAN single point with Berry-phase polarisation, 5 runs (8 atoms, 280 k-points): 12 to 14 s each on 4 vCPUs (AMD EPYC), summing to 64 s.", "r²SCAN single point with Berry-phase polarisation, 4 runs (8 atoms, 280 k-points): 7 to 10 s each on 16 vCPUs (AMD EPYC), summing to 35 s.", "Together these used 27 vCPU-minutes."]}}